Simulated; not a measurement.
{"formula": "Zr10Si3Sb3", "space_group": "P-62m", "property": "Mössbauer parameters", "of": {"nucleus": "121Sb"}, "method": {"name": "r²SCAN", "program": "dft", "known_error": "In our tests its isomer shifts missed 16 measured ones by 0.5 mm/s on average, and its quadrupole couplings missed 83 measured ones of various elements, three of them Sb's, by 10% in the median."}, "notes": ["The parameters are for atoms at rest. Velocities are for the γ ray of 37.13 keV. The coupling is eQVzz, for the ground level's tabulated quadrupole moment Q of −543 mb (Stone, IAEA, INDC(NDS)-0833, 2021).", "The isomer shift is against InSb, from the density at the nucleus by a straight line that is fitted to the measured shifts of 16 sites. In our tests that line put InSb itself at +0.47 mm/s, and not at zero. How well it ranks similar crystals hasn't been tested.", "Spin–orbit coupling is left out, which can move the gradients at and beside Sb. In our tests it moved some heavy elements' by next to nothing, and Bi's in Bi₂Se₃ by over half.", "Where the asymmetry is near 1, the signs and Vzz's axis say little."], "values": {"sites": {"Sb": {"isomer_shift_mm_per_s": 2.17, "quadrupole_coupling_mm_per_s": -4.6, "Vzz_1e21_V_per_m2": 10.5, "asymmetry": 0.97, "Vzz_axis": "along c"}}}, "structure": {"cell": {"a": 8.252, "c": 5.665}, "sites": [["Zr", "3f", 0.2562, 0, 0], ["Zr", "3g", 0.7523, 0, 0.5], ["Zr", "4h", "1/3", "2/3", 0.2411], ["Si", "3f", 0.6171, 0, 0], ["Sb", "3g", 0.3944, 0, 0.5]], "relaxed_in": "r²SCAN", "starting_structure": "a calculated one, made by putting other elements into a structure from the Materials Project or the Crystallography Open Database and relaxing it with the learned potential PET-OMat"}, "ground_state": {"method": "r²SCAN", "program": "dft", "energy_above_hull_meV_per_atom": 83, "magnetic_order": "none"}, "notes_on_the_results": {"notes": ["By Löwdin's projections, Sb's valence shell holds 1.43 s and 3.67 p electrons, of which the p orbital along the axis of Vzz holds 1.18 electrons, and the two across it 1.24 each on average. These counts move charge from anions to cations, so they compare only between sites with like neighbours, and to about 0.03 electron. In our tests an imbalance of under 0.2 electron followed the gradient poorly. In a few test crystals an s electron was worth about −19 mm/s of shift, and a p electron +1."]}, "run_times": {"this_property": ["r²SCAN single point with electric field gradients (16 atoms, 704 k-points): 22 s on 16 vCPUs (AMD EPYC).", "r²SCAN single point with electric field gradients (16 atoms, 324 k-points): 57 s on 4 vCPUs (Intel Xeon).", "r²SCAN single point (16 atoms, 324 k-points): 64 s on 4 vCPUs (AMD EPYC).", "Together these used 14 vCPU-minutes."]}}